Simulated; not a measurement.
{"conductor": "NiSi2 (fluorite)", "space_group": "Fm-3m (225)", "shape": "a free-standing wire along [100]", "atoms_in_the_bare_cut's_repeat": "Ni16Si32", "nominal_diameter_nm_at_r²SCAN's_lattice": 1.21, "series": ["The wires of NiSi2 (fluorite) along [100]", "Conductors' bare wires of about 1.25 nm in diameter"], "about": "The ballistic conductance counts the channels that are open along the current, with the atoms at rest. It's the most that this perfect periodic structure could pass, with ideal contacts, and isn't a resistivity: a real line conducts far less once it's longer than a mean free path, and roughness can scatter its surface's states most.", "method": "Plane-wave PAW DFT in VASP, in r²SCAN, PBEsol and RPBE, at 450 eV, with the datasets Si and Ni, about 11 Å of vacuum and no dipole correction. The structure is r²SCAN's, and in PBEsol and RPBE it's scaled evenly to that method's own bulk volume, without being relaxed again. The self-consistent run, which gives the work function, has a Gaussian smearing of 0.06 eV, and k-points that span 60 Å or more. In its fixed potential we took the bands and their slopes at 36 k-points in r²SCAN, on a mesh that is 3 times as fine near the Fermi level. Our own script then continued each level linearly across its cell of that mesh, found the chemical potential at 300 K, and averaged the number of open channels over the electrons' energies. The bulk's values are calculated likewise, along the same direction. The nominal diameter and cross-section are those of a cylinder that holds the conductor's atoms at the bulk's mean volume for an atom. The excess energy is at 0 K, over as much of the bulk crystal as its atoms make. 1 fΩ m² is 10⁻¹⁵ Ω m², and one quantum is 77.5 µS.", "structure_found_by": "Of the round cuts of about this diameter through the crystal, we took the one that breaks the fewest bonds for its girth and keeps near the formula, by a count of bonds and not by DFT. It keeps r²SCAN's bulk lattice along its axis, in the shortest repeat. PBEsol relaxed all its atoms, both as cut and from a shaken start with no symmetry. The shaken one ended no lower, to within 13 meV, so r²SCAN then relaxed the other. Longer repeats and other packings weren't searched, so it needn't be the lowest form, and a real wire might reconstruct or break up. r²SCAN's relaxation has 0.1 eV of smearing, and k-points that span 40 Å or more. With those it also tried a start with parallel moments and one with mixed signs. No moment of 0.1 μB stayed that lowers the cell by 3 meV, so the final runs start with no spin.", "tests": "Our sums gave free electrons' exact conductance within 1% in one, two and three dimensions, but they can miscount at a node or a small gap, usually upwards, unless the mesh there is very fine. Several metals' bulk conductances are within about 1% of those that a second code, our DFT code, gave by another method, and CoSi's and CuAl2's within 3%. A finer mesh moved most tested bulks' by at most about 1%. In six wires, of Cu, Ru, Mo, NiAl, CoSi and NbAs, a cutoff of 600 eV, 5 Å more vacuum or denser k-points in the self-consistent run moved r²SCAN's conductance by at most 1.3%, its excess energy by 0.2% and its work function by 0.09 eV (2%). Two other settings matter more. ", "lab_check": "The conductance hasn't been checked against measurements. The work functions missed our check, on 24 clean faces of ten elements, in films of 1.5 nm or more, against Derry, Kern and Worth's recommended values (as arXiv:1902.07811 quotes them). On average r²SCAN's were 0.28 eV (5.9%) off, PBEsol's 0.20 eV (4.2%) and RPBE's 0.41 eV (8.7%), mostly too low, where our mark was 5%. Their changes between faces were 38 to 43% off, against a mark of 35%, though about 89% had the right sign.", "doubts": ["Some of these results are doubtful; see the notes after them."], "results": {"r²SCAN": {"ballistic_conductance_along": {"[100]": {"in_quanta_of_2e2_over_h": 5.72, "per_area_of_the_cross_section_per_fOhm_m2": 0.382, "the_bulk's_per_fOhm_m2": 0.522, "over_the_bulk's": 0.732, "quanta_with_the_chemical_potential_shifted_by_eV": {"-0.2": 10.8, "-0.1": 8.8, "+0.1": 5.55, "+0.2": 5.06}, "conductivity_over_the_bulk's_if_all_states_had_one_lifetime": 0.493}}, "density_of_states_at_the_chemical_potential_per_eV_and_atom_of_the_conductor": 0.272, "the_bulk's_density_of_states": 0.272, "work_function_eV": 4.77, "excess_energy_eV_per_atom": 0.407, "excess_energy_per_nominal_surface_J_m2": 1.52}, "PBEsol": {"lengths_scaled_by": 1.0016, "ballistic_conductance_along": {"[100]": {"in_quanta_of_2e2_over_h": 7.54, "per_area_of_the_cross_section_per_fOhm_m2": 0.502, "the_bulk's_per_fOhm_m2": 0.552, "over_the_bulk's": 0.91, "quanta_with_the_chemical_potential_shifted_by_eV": {"-0.2": 9.8, "-0.1": 10.3, "+0.1": 5.28, "+0.2": 4.36}, "conductivity_over_the_bulk's_if_all_states_had_one_lifetime": 0.525}}, "density_of_states_at_the_chemical_potential_per_eV_and_atom_of_the_conductor": 0.391, "the_bulk's_density_of_states": 0.29, "work_function_eV": 4.78, "excess_energy_eV_per_atom": 0.432, "excess_energy_per_nominal_surface_J_m2": 1.61}, "RPBE": {"lengths_scaled_by": 1.0172, "ballistic_conductance_along": {"[100]": {"in_quanta_of_2e2_over_h": 8.28, "per_area_of_the_cross_section_per_fOhm_m2": 0.535, "the_bulk's_per_fOhm_m2": 0.569, "over_the_bulk's": 0.941, "quanta_with_the_chemical_potential_shifted_by_eV": {"-0.2": 9.12, "-0.1": 11.4, "+0.1": 4.26, "+0.2": 4.18}, "conductivity_over_the_bulk's_if_all_states_had_one_lifetime": 0.494}}, "density_of_states_at_the_chemical_potential_per_eV_and_atom_of_the_conductor": 0.451, "the_bulk's_density_of_states": 0.3, "work_function_eV": 4.64, "excess_energy_eV_per_atom": 0.32, "excess_energy_per_nominal_surface_J_m2": 1.16}}, "agreement_on_the_conductance_per_area": {"[100]": {"range_across_methods_as_percent_of_their_mean": 32, "it_is": "below the bulk's in every method"}}, "inside_the_wire": {"about": "In r²SCAN. The shares of the conductance along [100] weigh each state by its projections on the atoms' spheres, which favour d orbitals.", "a_bond_joins_atoms_of_the_ideal_cut_within_A": 2.8, "percent_of_the_bulk's_bonds_lost": 19, "mean_change_in_a_bond's_length_percent": -0.9, "widest_distance_across_between_nuclei_A": 10.8, "percent_of_atoms_that_lost_a_bond": 58, "percent_of_the_conductance_on_those": 67}, "structure_in_r²SCAN": {"repeat_A": [[5.3831, 0.0, 0.0]], "currents'_directions": {"[100]": [1.0, 0.0, 0.0]}, "atoms_A": [["Ni", 0.0, 4.553, 8.599], ["Si", 1.346, 4.612, 10.482], ["Si", 4.037, 4.612, 10.482], ["Si", 1.345, 6.438, 8.657], ["Si", 4.038, 6.438, 8.657], ["Ni", 2.692, 6.497, 10.54], ["Si", 1.309, 2.664, 8.694], ["Si", 4.074, 2.664, 8.694], ["Si", 4.074, 4.648, 6.71], ["Si", 1.309, 4.648, 6.71], ["Ni", 2.692, 6.483, 6.855], ["Ni", 2.692, 2.81, 10.529], ["Ni", 0.0, 4.567, 12.284], ["Ni", 0.0, 8.24, 8.61], ["Si", 4.0, 6.402, 12.429], ["Si", 1.383, 6.402, 12.429], ["Si", 1.383, 8.386, 10.445], ["Si", 4.001, 8.386, 10.445], ["Ni", 2.692, 2.941, 6.987], ["Si", 1.345, 2.617, 12.479], ["Si", 4.038, 2.617, 12.479], ["Si", 4.037, 8.433, 6.66], ["Si", 1.346, 8.433, 6.66], ["Ni", 0.0, 4.44, 4.869], ["Ni", 0.0, 0.823, 8.484], ["Ni", 0.0, 8.109, 12.152], ["Si", 1.475, 0.784, 10.393], ["Si", 3.908, 0.784, 10.393], ["Si", 1.476, 6.348, 4.829], ["Si", 3.907, 6.348, 4.829], ["Si", 1.471, 0.935, 6.688], ["Si", 3.912, 0.935, 6.688], ["Si", 3.912, 2.644, 4.98], ["Si", 1.472, 2.644, 4.98], ["Si", 4.167, 4.702, 14.31], ["Si", 1.216, 4.702, 14.31], ["Si", 1.217, 10.266, 8.746], ["Si", 4.167, 10.266, 8.746], ["Ni", 2.692, 6.61, 14.27], ["Ni", 2.692, 10.227, 10.655], ["Ni", 0.0, 8.026, 4.928], ["Ni", 0.0, 0.884, 12.073], ["Ni", 2.692, 10.166, 7.066], ["Ni", 2.692, 3.024, 14.211], ["Si", 4.163, 8.406, 14.159], ["Si", 1.22, 8.406, 14.159], ["Si", 1.22, 10.115, 12.451], ["Si", 4.163, 10.115, 12.451]]}, "notes_on_the_results": {"doubts": ["In r²SCAN the conductance changes by over half within 0.1 eV of the chemical potential, so a small error in the levels would move it much."]}, "run_times": ["r²SCAN relaxation of a bulk crystal, in VASP, 2 runs (3 atoms): 15 to 37 s each on 16 vCPUs (Intel Xeon).", "r²SCAN bands of a bulk crystal, in VASP (3 atoms): 272 s on 32 vCPUs (AMD EPYC).", "PBEsol relaxation of a bulk crystal, in VASP, 2 runs (3 atoms): 10 to 131 s each on 16 vCPUs (AMD EPYC, Intel Xeon).", "PBEsol bands of a bulk crystal, in VASP (3 atoms): 109 s on 32 vCPUs (AMD EPYC).", "RPBE relaxation of a bulk crystal, in VASP, 2 runs (3 atoms): 12 to 18 s each on 16 vCPUs (AMD EPYC).", "RPBE bands of a bulk crystal, in VASP (3 atoms): 127 s on 32 vCPUs (AMD EPYC).", "PBEsol relaxation of a wire, in VASP, 2 runs (48 atoms): 1,371 to 2,922 s each on 32 vCPUs (AMD EPYC, Intel Xeon).", "r²SCAN relaxation of a wire, in VASP (48 atoms): 773 s on 32 vCPUs (AMD EPYC).", "r²SCAN single point of a wire, in VASP, 2 runs (48 atoms): 837 to 1,642 s each on 32 vCPUs (AMD EPYC, Intel Xeon).", "r²SCAN bands of a wire, in VASP (48 atoms): 2,132 s on 32 vCPUs (AMD EPYC).", "r²SCAN single point of a bulk crystal, in VASP (3 atoms): 172 s on 16 vCPUs (Intel Xeon).", "PBEsol bands of a wire, in VASP (48 atoms): 1,734 s on 32 vCPUs (AMD EPYC).", "PBEsol single point of a bulk crystal, in VASP (3 atoms): 46 s on 16 vCPUs (AMD EPYC).", "RPBE bands of a wire, in VASP (48 atoms): 2,932 s on 32 vCPUs (AMD EPYC).", "RPBE single point of a bulk crystal, in VASP (3 atoms): 22 s on 16 vCPUs (Intel Xeon)."]}